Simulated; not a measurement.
{"formula": "BaCuV2O7", "space_group": "Pnma", "property": "vacancy", "of": {"defect": "O vacancy", "charge": 0}, "method": {"name": "r²SCAN supercell, relaxed in a fixed cell", "program": "dft", "known_error": "In 25 pure metals the vacancy's energy was 0.3 eV from the measured one on average and up to 1.1 eV off, and O's in twelve oxides 0.8 eV and up to 1.9; no alloy or metallic compound was checked, and of magnetic compounds only two oxides, whose O vacancies were 0.3 and 0.9 eV too high."}, "notes": ["Only the neutral defect was calculated, though in a crystal with a gap a charged one may cost less.", "An element's sites are numbered in the order in which the structure lists them.", "The remaining notes are on the crystal's structure and ground state.", "r²SCAN can choose the wrong magnetic order, or give one to a crystal that really has none."], "caution": "The crystal's structure or ground state is in some doubt; see the notes after the results.", "values": {"formation_energy_with_its_atom_put_in_its_element_eV": null, "element_as": null, "change_of_net_moment_muB": null}, "structure": {"cell": {"a": 15.068, "b": 5.494, "c": 7.483}, "sites": [["Ba", "4c", 0.2009, 0.25, 0.1171], ["Cu", "4c", 0.1328, 0.25, 0.6143], ["V", "4c", 0.3941, 0.25, 0.8568], ["V", "4c", 0.4097, 0.25, 0.3862], ["O", "4c", 0.0174, 0.25, 0.1396], ["O", "4c", 0.374, 0.25, 0.6185], ["O", "4c", 0.4965, 0.25, 0.9192], ["O", "8d", 0.142, 0.4995, 0.7976], ["O", "8d", 0.1622, 0.4996, 0.4372]], "relaxed_in": "r²SCAN", "starting_structure": "a measured one from the Crystallography Open Database"}, "ground_state": {"method": "r²SCAN", "program": "dft", "energy_above_hull_meV_per_atom": 0, "magnetic_order": "ferromagnetic", "kind_of_order_is_decided_in_this_method": false}, "notes_on_the_results": {"notes": ["Its energy isn't settled. Of the 49 atoms over 5.2 Å away, it moves 1 by more than the 0.5 Å that is allowed. The largest such move is O's 0.61 Å, so the supercell may be too small for it, or the crystal unstable. In a supercell of 88 atoms that repeats every 9.3 Å, the calculation gave 2.93 eV for the vacancy on O5, against O₂ molecules. The cell's net moment changed by −2.00 μB. A lone vacancy's energy in this crystal may be very different, so nothing here counts as a value. A learned potential (PET-OMat) gave DFT its first guess.", "The remaining notes are on the crystal's structure and ground state.", "The magnetic order is undecided, since the lowest states are too close to rank with confidence.", "Without a U, the gap in r²SCAN of a compound with moments on an open d shell can be several times too narrow."]}, "run_times": {"this_property": ["The learned potential PET-OMat, relaxations of a supercell with a vacancy (87 atoms, 5 defect positions): 7.5 min on 16 vCPUs (AMD EPYC).", "r²SCAN relaxation in a fixed cell, 5 runs (4 k-points, spin-polarised): from 60 s (88 atoms, 6 steps) to 2.0 min (87 atoms, 8 steps) on 16 vCPUs (AMD EPYC), summing to 7.1 min.", "r²SCAN single point, 9 runs (spin-polarised): from 21 s (44 atoms, 32 k-points) to 2.5 min (87 atoms, 16 k-points) on 16 vCPUs (AMD EPYC), summing to 7.4 min.", "r²SCAN single point (44 atoms, 8 k-points, spin-polarised): 38 s on 4 vCPUs (AMD EPYC).", "Together these used 5.9 vCPU-hours.", "Its runs, timed or not, include those on the perfect crystal, but not any shared ones behind its element's energy."]}}